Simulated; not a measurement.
{"formula": "ZrPt5Sb", "space_group": "P4/mmm", "property": "relaxed structure and formation energy", "method": {"name": "r²SCAN", "program": "our DFT code", "known_error": "On alloys and other crystals with few anions or none in our tests, it missed measured formation enthalpies by 0.05 eV per atom and volumes by 1.5% on average. Its competing phases and elements may have used one too. Put on one zero, their energies agreed within 0.13 meV per atom in nine of ten, but about one magnetic run in fifty ended in another state."}, "notes": ["A learned potential took the relaxation's first steps, and DFT finished it. No distortion of lower symmetry was looked for, except any that an order of spins or orbitals brings, so the crystal may be unstable against one.", "The values with spin–orbit coupling rest on a further run, with no atom moved. All the others leave it out. In our tests on six compounds, our DFT code and VASP differed by 0.01 eV per atom on average in the coupling's effect on the formation energy.", "The hull is built from a list of measured and predicted phases of these elements, in the same method. Most of those were relaxed by a learned potential and then loosely by DFT, which in a few left the potential's cell as it was.", "In our tests the cohesive energies of 22 transition metals missed by 0.4 eV per atom on average, and a compound carries its elements' errors in proportion.", "The states at the Fermi level are averaged over about 0.1 eV.", "A label such as Pt1 counts that element's sites, in the structure's order.", "The formation energy is relative to ω-Zr (lower in r²SCAN than its usual form), fcc Pt and rhombohedral Sb.", "Our list of phases has no other structure of this formula, so none was compared."], "values": {"formation_energy_eV_per_atom": -0.772, "energy_above_hull_meV_per_atom": 12, "cohesive_energy_eV_per_atom": 6.01, "band_gap_eV": 0.0, "states_at_fermi_level_per_eV_per_atom": 0.45, "unenhanced_sommerfeld_coefficient_mJ_per_K2_per_mol_of_atoms": 1.06, "density_g_per_cm3": 15.91, "volume_Å3_per_atom": 17.72, "magnetic_order": "none", "formation_energy_with_spin_orbit_eV_per_atom": -0.727, "band_gap_with_spin_orbit_eV": 0.0, "states_at_fermi_level_with_spin_orbit_per_eV_per_atom": 0.48, "dimensions_of_bonding": 3, "is_polar": false, "nearest_neighbours_Å": {"Pt–Sb": 2.72, "Pt–Pt": 2.83, "Zr–Pt": 2.83}, "neighbours": {"Zr": "12 Pt (8 at 2.83 and 4 at 2.84 Å) [cuboctahedron]", "Pt1": "8 Pt at 2.83 Å and 4 Zr at 2.84 Å [cuboctahedron]", "Pt2": "2 Sb at 2.72 Å, 2 Zr at 2.83 Å and 6 Pt (2 at 2.83 and 4 at 2.84 Å)", "Sb": "8 Pt at 2.72 Å [distorted cube]"}, "lowest_mixture_of_other_formulas": [{"formula": "ZrPt3", "space_group": "P6_3/mmc", "share_of_atoms": 0.571, "formation_energy_eV_per_atom": -1.119, "structure_is_from": "the Materials Project"}, {"formula": "Pt5Sb2", "space_group": "Cmcm", "share_of_atoms": 0.25, "formation_energy_eV_per_atom": -0.302, "structure_is_by_analogy": true}, {"formula": "Pt3Sb2", "space_group": "R32", "share_of_atoms": 0.179, "formation_energy_eV_per_atom": -0.387, "structure_is_from": "our own calculations"}], "energy_above_that_mixture_meV_per_atom": 12}, "structure": {"cell": {"a": 4.02, "c": 7.676}, "sites": [["Zr", "1a", 0, 0, 0], ["Pt", "1c", 0.5, 0.5, 0], ["Pt", "4i", 0, 0.5, 0.2603], ["Sb", "1d", 0.5, 0.5, 0.5]], "relaxed_in": "r²SCAN", "before_relaxation": {"source": "a guess, made by putting other elements into another crystal's structure, and relaxing or resizing it with learned potentials", "space_group": "P4/mmm", "cell": {"a": 4.024, "c": 7.722}, "sites": [["Zr", "1a", 0, 0, 0], ["Pt", "1c", 0.5, 0.5, 0], ["Pt", "4i", 0, 0.5, 0.2588], ["Sb", "1d", 0.5, 0.5, 0.5]]}}, "notes_on_the_results": {"notes": ["The relaxed crystal is itself among the listed phases, one built by analogy with a form of ZrPt₅P.", "No lower state came from starting with parallel or opposed spins."]}, "run_times": {"relaxation_and_ground_state": ["The learned potential PET-MAD, first guess at the structure, which DFT may not use (7 atoms): 16 s on 4 vCPUs (AMD EPYC).", "Our DFT code, r²SCAN single point, 10 runs: from 7 s (7 atoms, 288 k-points, light settings) to 24 s (14 atoms, 144 k-points, spin-polarised, light settings) on 4 vCPUs (AMD EPYC), summing to 2.3 min.", "Our DFT code, r²SCAN single point (14 atoms, 144 k-points, spin-polarised, light settings): 9 s on 16 vCPUs (AMD EPYC).", "Our DFT code, r²SCAN relaxation (7 atoms, 294 k-points, 5 steps): 15 s on 4 vCPUs (AMD EPYC).", "Our DFT code, r²SCAN single point with band energies (7 atoms, 384 k-points, bands at 160 k-points): 14 s on 4 vCPUs (AMD EPYC).", "Our DFT code, r²SCAN single point with density of states (7 atoms, 144 k-points, 1,152-point k-mesh for the density of states): 15 s on 4 vCPUs (AMD EPYC).", "Our DFT code, r²SCAN+SOC single point with density of states (7 atoms, 144 k-points, 1,152-point k-mesh for the density of states): 16 s on 16 vCPUs (AMD EPYC).", "Together these used 20 vCPU-minutes."]}}